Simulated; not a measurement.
{"formula": "Hf3ZrRh2", "space_group": "P4mm", "property": "electric field gradients and quadrupole couplings", "method": {"name": "r²SCAN", "program": "dft", "known_error": "In our tests on 74 crystals, 83 quadrupole couplings of various elements lay typically 10% from the measured ones, and within 25% four times in five, though small ones can be far off."}, "notes": ["The gradients are for atoms at rest. Vzz is the tensor's principal value of largest size. A coupling is the size of eQVzz/h, for the isotope's tabulated quadrupole moment Q (Stone, IAEA, INDC(NDS)-0833, 2021). A site's number counts its element's sites in the structure's order.", "Spin–orbit coupling is left out, which can move the gradients at and beside Hf. In our tests it moved some heavy elements' by next to nothing, and Bi's in Bi₂Se₃ by over half."], "caution": "Some of these results are doubtful; see the notes after them.", "values": {"sites": {"Hf1": {"Vzz_1e21_V_per_m2": 7.86, "asymmetry": 0.0, "Vzz_axis": "along c", "isotope": "177Hf", "quadrupole_coupling_size_MHz": 640, "highest_NQR_line_MHz": 137}, "Hf2": {"Vzz_1e21_V_per_m2": 8.34, "asymmetry": 0.0, "Vzz_axis": "along c", "isotope": "177Hf", "quadrupole_coupling_size_MHz": 679, "highest_NQR_line_MHz": 146}, "Hf3": {"Vzz_1e21_V_per_m2": 8.34, "asymmetry": 0.0, "Vzz_axis": "along c", "isotope": "177Hf", "quadrupole_coupling_size_MHz": 680, "highest_NQR_line_MHz": 146}, "Zr": {"Vzz_1e21_V_per_m2": 2.63, "asymmetry": 0.0, "isotope": "91Zr", "quadrupole_coupling_size_MHz": 11.2, "highest_NQR_line_MHz": 3.36}, "Rh1": {"Vzz_1e21_V_per_m2": -1.87, "asymmetry": 0.0}, "Rh2": {"Vzz_1e21_V_per_m2": -1.81, "asymmetry": 0.0}}}, "structure": {"cell": {"a": 3.26, "c": 10.583}, "sites": [["Hf", "1a", 0, 0, 0], ["Hf", "1a", 0, 0, 0.3084], ["Hf", "1b", 0.5, 0.5, 0.4967], ["Zr", "1b", 0.5, 0.5, 0.8088], ["Rh", "1a", 0, 0, 0.6494], ["Rh", "1b", 0.5, 0.5, 0.1528]], "relaxed_in": "r²SCAN", "starting_structure": "a calculated one from the Open Quantum Materials Database"}, "ground_state": {"method": "r²SCAN", "program": "dft", "energy_above_hull_meV_per_atom": 10, "magnetic_order": "none"}, "notes_on_the_results": {"notes": ["At Zr, Rh1 and Rh2, a coarser mesh of k-points may change the gradient by up to a quarter, or by 0.04 × 10²¹ V/m² where it is small."]}, "run_times": {"this_property": ["r²SCAN single point with electric field gradients (6 atoms, 3,528 k-points): 26 s on 16 vCPUs (AMD EPYC).", "r²SCAN single point with electric field gradients (6 atoms, 1,568 k-points): 50 s on 4 vCPUs (AMD EPYC).", "Together these used 10 vCPU-minutes."]}}